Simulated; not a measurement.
{"material": "A free film of rutile (P4₂/mnm) GeO2 with (101) faces, 6 layers of cations thick, in a 2×1 cell, at its crystal's own lattice, with 5 × (H2O taken up) on each face of the cell", "series": ["A free film of a compound in the phase rutile (P4₂/mnm) with (101) faces, 6 layers of cations thick, in a 2×1 cell, at its crystal's own lattice, with 5 × (H2O taken up) on each face of the cell. What changes is the compound.", "A free film of rutile (P4₂/mnm) GeO2 with (101) faces, 6 layers of cations thick, in a 2×1 cell, at its crystal's own lattice, with n × (H2O taken up) on each face of the cell. What changes is the number n.", "A free film of rutile (P4₂/mnm) GeO2 with (101) faces, 6 layers of cations thick, in a 2×1 cell, at its crystal's own lattice, with both faces ended alike. What changes is the ending."], "method": "Plane-wave PAW DFT in VASP 6.6.1, with static nuclei and a 600 eV cutoff, on a neutral periodic film of Ge24O58H20 with 14 Å of vacuum and a dipole correction. It was cut from the crystal's r²SCAN+rVV10 structure (indexed on a cell of 4.404, 4.404 and 2.875 Å at 90.0°, 90.0° and 90.0°), with a face of 8.808 × 5.259 Å at 90.0°. Energies are on a 1×3 k-mesh that is shifted off Γ. Levels are on a 2×4 one with Γ, which can miss a band's edge, and so are HSE06's energies, as differences from r²SCAN+rVV10's. One-shot HSE06 is HSE06's energy and levels on r²SCAN+rVV10's orbitals, without self-consistency. There is no vibrational energy, substrate or electrode. The learned potential PET-MAD, with an electrostatic term of ours, relaxed 813 arrangements of a face on 1 cut of the crystal, with the inside held, and then 48 whole films. It also relaxed 16 starts made from the forms that like films take at another thickness or strain, in a smaller cell or in a like compound. With steps from PET-MAD, r²SCAN+rVV10 relaxed 3 structures, and this is the lowest that keeps the phase. The others ended +0.02 and +0.04 eV from it. No larger cell was searched, and no other phase unless this film or a like one fell into it. Its cations were cut only as they can be in the face's smallest cell. Every atom was free, with no symmetry. The other functionals' values are single points on that structure and on its crystal's. By our own marks, a film keeps its phase if at most a twentieth of its middle layers' bonds break, as few are new, and as vectors they lie within 0.35 Å of the crystal's on average. A bond that moves by over 1.2 Å counts as broken.", "known_errors": ["r²SCAN+rVV10's adsorption energies of water, with no vibrations, against 10 heats measured on oxides' powders: 39% off on average (our mark is 25%), and 10 are too large in size; the changes between them are 59% off (mark 50%), and 26 of 33 go the right way. This missed our marks.", "r²SCAN+rVV10's adsorption energies of water and ammonia, with no vibrations, against 6 from thermal desorption off single faces of TiO2 and MgO: 24% off on average (our mark is 25%), and 5 are too large in size; the changes between them are 40% off (mark 50%), and 6 of 6 go the right way. This met our marks.", "r²SCAN+rVV10's surface energies with water, against 7 measured on powders: 62% off on average (our mark is 25%), and 0 are too large in size; the changes between them are 92% off (mark 50%), and 13 of 17 go the right way. This missed our marks.", "The crystals' ionisation energies in HSE06, one-shot or self-consistent, against 9 from photoemission on oxides and GaN: 7% off on average (our mark is 10%), and 3 are too large in size; the changes between them are 71% off (mark 50%), and 24 of 27 go the right way. This missed our marks.", "A search with twice the effort, from another seed, found a lower form, by over 0.02 J/m², in 3 of 34 films with an ending or moved ions that keep their phase. The largest gain was 0.09 J/m², or 8% of their mean surface energy.", "The records give the forms so found, but a film with no such start may have missed as much.", "With hydrogen on the faces, the levels depend on which of several nearly tied arrangements is lowest. In 33 of our first 94 watered films with several forms, those within 0.1 eV of each other differed by over 0.5 eV in the vacuum's step, and by up to 1.9 eV, or 30% of an ionisation energy.", "In PBEsol, Quantum ESPRESSO's energies for each area differ from VASP's by 1.1% on average, in 82 of our bare films.", "On average over the 15 of our bare GeO2 films that had both, one-shot HSE06 differs from self-consistent HSE06 by 0.5% in the energy for each area, +0.01 eV (+0.1%) in the ionisation energy and -0.02 eV (-0.6%) in the gap."], "doubts": ["Some of these results are doubtful; see the notes after them."], "thickness_at_the_crystal's_density_nm": 1.44, "r²SCAN+rVV10_phase": "Of the 72 bonds that its middle has as cut, it has broken 0, and it has made 0 new. As vectors they lie 0.01 Å from the crystal's. The coordination there is 6.0. So it keeps its phase.", "energies": {"about": "The film's energy over that of its crystal and the gases, for the area of its two faces, so it's their mean. The cell takes up 10 H2O, as free molecules at 0 K.", "surface_energy_J_per_m2": {"r²SCAN+rVV10": -0.648, "r²SCAN": -0.629, "PBEsol": -0.79, "LDA": -1.313, "one-shot HSE06": -0.431}, "the_compound's_usual_phase": "rutile (P4₂/mnm)", "the_film's_energy_over_that_phase's_crystal_and_the_gases_meV_per_cation": {"r²SCAN+rVV10": -156.2, "r²SCAN": -151.6, "PBEsol": -190.3, "LDA": -316.4, "one-shot HSE06": -103.7}, "coverage": "10.79 × (H2O taken up) per nm²", "energy_of_the_change_from_the_bare_film_eV": {"for": "each (H2O taken up)", "r²SCAN+rVV10": -1.569, "r²SCAN": -1.4, "PBEsol": -1.386, "LDA": -1.884, "one-shot HSE06": -1.175, "methods_agree_on_the_sign": "yes"}}, "r²SCAN+rVV10_stress": {"about": "The film's stress beyond its crystal's, as the mean of its two faces. It's positive where a face would shrink, and x is along the cell's first axis.", "surface_stress_N_per_m": {"xx": -1.8, "yy": -2.2, "xy": 0.28}}, "levels_eV": {"the_top's_vacuum_over_the_bottom's": {"r²SCAN+rVV10": 0.0, "r²SCAN": 0.0, "PBEsol": 0.0, "LDA": 0.0}, "about_the_edges": "Against the vacuum beside each face. The film's own edges are its last filled and first empty levels, wherever in the film they lie. The crystal's edges are those of the bulk, placed by the mean potential at the middle layers' cations, so they leave out surface states and confinement.", "the_film's_own_edges": {"r²SCAN+rVV10": {"top": {"ionisation_energy": 7.04, "electron_affinity": 4.13}, "bottom": {"ionisation_energy": 7.04, "electron_affinity": 4.13}, "gap": 2.91}, "one-shot HSE06": {"top": {"ionisation_energy": 7.94, "electron_affinity": 3.81}, "bottom": {"ionisation_energy": 7.94, "electron_affinity": 3.81}, "gap": 4.13}}, "the_crystal's_edges": {"r²SCAN+rVV10": {"top": {"ionisation_energy": 6.95, "electron_affinity": 4.49}, "bottom": {"ionisation_energy": 6.95, "electron_affinity": 4.48}, "gap": 2.46}, "one-shot HSE06": {"top": {"ionisation_energy": 7.85, "electron_affinity": 4.17}, "bottom": {"ionisation_energy": 7.84, "electron_affinity": 4.17}, "gap": 3.68}}, "change_in_the_crystal's_ionisation_energy_from_the_bare_film_as_the_faces'_mean": {"r²SCAN+rVV10": -0.8, "one-shot HSE06": -0.8, "methods_agree_on_the_sign": "yes"}}, "r²SCAN+rVV10_structure": {"about": "Coordinations are Hoppe's effective ones, with their weighted bond lengths. An anion's charge is Bader's, with its hydrogens'. A face's anions are those down to 1.2 Å under its outer layer of cations.", "space_group_within_0.05_A": "P-1", "its_cut_leaves_two_like_faces": true, "the_crystal": {"coordination": 6.0, "bond_A": 1.887, "bader_charge_e": 2.59, "anions": ["8 O on 3 cations at 1.89 Å, -1.30 e"]}, "layers_of_cations_from_the_top": {"coordination": [6.0, 6.0, 6.0, 6.0, 6.0, 6.0], "bond_A": [1.884, 1.887, 1.887, 1.887, 1.887, 1.884], "bader_charge_e": [2.59, 2.59, 2.59, 2.59, 2.59, 2.59]}, "spacings_between_them_A": [2.419, 2.405, 2.408, 2.405, 2.42], "their_changes_from_the_crystal's_percent": [0.5, -0.1, 0.0, -0.1, 0.5], "each_face's_anions_and_any_foreign_ones_inside": {"top": ["4 O on 3 cations at 1.88 Å, -1.31 e", "4 OH on 1 cation at 1.86 Å, -0.64 e", "4 OH on 2 cations at 1.89 Å, -0.64 e", "1 OH2 on 0 cations, +0.01 e"], "bottom": ["4 O on 3 cations at 1.88 Å, -1.31 e", "4 OH on 1 cation at 1.86 Å, -0.64 e", "4 OH on 2 cations at 1.89 Å, -0.64 e", "1 OH2 on 0 cations, +0.02 e"]}, "cell_A": [[8.808, 0.0, 0.0], [0.0, 5.259, 0.0], [0.0, 0.0, 33.2]], "fractional_positions": {"O": "0.2288 0.2121 0.7888; 0.8943 0.9715 0.7302; 0.3949 0.9615 0.7297; 0.8631 0.4716 0.7295; 0.3656 0.4770 0.7288; 0.6036 0.2704 0.7038; 0.1506 0.7733 0.7032; 0.1033 0.2737 0.7031; 0.6511 0.7717 0.7031; 0.8470 0.1983 0.6593; 0.9061 0.6981 0.6593; 0.3476 0.1989 0.6591; 0.4063 0.6989 0.6590; 0.6560 0.4765 0.6309; 0.5970 0.9772 0.6308; 0.0968 0.9773 0.6308; 0.1565 0.4772 0.6308; 0.9051 0.4019 0.5868; 0.8477 0.9019 0.5867; 0.4052 0.4021 0.5867; 0.3477 0.9023 0.5867; 0.0979 0.6762 0.5583; 0.5981 0.6761 0.5583; 0.6548 0.1762 0.5582; 0.1547 0.1763 0.5582; 0.9046 0.1033 0.5141; 0.8480 0.6033 0.5141; 0.3481 0.6034 0.5141; 0.4046 0.1033 0.5141; 0.0980 0.3770 0.4858; 0.1546 0.8770 0.4858; 0.5981 0.3770 0.4858; 0.6546 0.8770 0.4858; 0.3480 0.3040 0.4417; 0.8479 0.3041 0.4417; 0.4048 0.8039 0.4417; 0.9046 0.8041 0.4417; 0.0976 0.0781 0.4133; 0.1551 0.5779 0.4133; 0.6550 0.5783 0.4132; 0.5977 0.0782 0.4132; 0.3465 0.0030 0.3692; 0.4063 0.5029 0.3691; 0.9060 0.5030 0.3691; 0.8470 0.0038 0.3690; 0.0969 0.7814 0.3409; 0.1556 0.2813 0.3408; 0.5971 0.7822 0.3406; 0.6562 0.2819 0.3406; 0.4002 0.2066 0.2968; 0.8523 0.7086 0.2968; 0.3528 0.7069 0.2967; 0.8998 0.2098 0.2961; 0.1379 0.0034 0.2711; 0.6402 0.0084 0.2704; 0.1087 0.5186 0.2702; 0.6091 0.5085 0.2697; 0.2767 0.2670 0.2112", "H": "0.1268 0.1726 0.7803; 0.2904 0.0821 0.7758; 0.3090 0.3918 0.7506; 0.8318 0.3181 0.7434; 0.9170 0.8071 0.7422; 0.4138 0.7848 0.7381; 0.5177 0.3656 0.7183; 0.7335 0.8751 0.7168; 0.0176 0.3768 0.7160; 0.2365 0.8784 0.7156; 0.2669 0.6018 0.2843; 0.4859 0.1035 0.2839; 0.7699 0.6051 0.2831; 0.9857 0.1146 0.2816; 0.0898 0.6952 0.2618; 0.5865 0.6729 0.2577; 0.6718 0.1616 0.2565; 0.1947 0.0884 0.2493; 0.2149 0.3978 0.2239; 0.3784 0.3061 0.2200", "Ge": "0.4992 0.9912 0.6816; 0.9990 0.9903 0.6816; 0.7534 0.4898 0.6815; 0.2552 0.4898 0.6814; 0.0022 0.6891 0.6087; 0.7508 0.1889 0.6087; 0.5021 0.6895 0.6086; 0.2507 0.1893 0.6086; 0.0011 0.3896 0.5363; 0.7515 0.8896 0.5362; 0.5011 0.3895 0.5362; 0.2514 0.8896 0.5362; 0.2512 0.5907 0.4637; 0.0014 0.0908 0.4637; 0.7510 0.5908 0.4637; 0.5015 0.0906 0.4637; 0.2520 0.2909 0.3913; 0.0007 0.7906 0.3913; 0.7521 0.2912 0.3913; 0.5006 0.7910 0.3912; 0.2482 0.9904 0.3185; 0.7499 0.9904 0.3184; 0.5044 0.4902 0.3184; 0.0042 0.4892 0.3183"}}, "notes_on_the_results": {"doubts": ["Some of its molecules are on no cation, and can turn at little cost, so its levels and the vacuum's step are those of just one of many nearly tied arrangements."]}, "run_times": ["a crystal's r²SCAN+rVV10 relaxation in VASP, with steps from PET-MAD (6 atoms): 347 s on 16 vCPUs (AMD EPYC).", "a search of the faces with the learned potential PET-MAD, 5 runs (36 to 102 atoms): 97 to 895 s each on 16 vCPUs (AMD EPYC, Intel Xeon).", "a film's r²SCAN+rVV10 relaxation in VASP, with steps from PET-MAD, 3 runs (36 atoms): 451 to 1,092 s each on 16 vCPUs (Intel Xeon).", "a film's r²SCAN+rVV10 relaxation in VASP, with steps from PET-MAD, 5 runs (102 atoms): 1,240 to 2,527 s each on 32 vCPUs (AMD EPYC, Intel Xeon).", "relaxations with the learned potential PET-MAD, 4 runs (36 to 102 atoms): 37 to 167 s each on 8 vCPUs (AMD EPYC, Intel Xeon).", "a film's single points in VASP, in r²SCAN+rVV10, r²SCAN, PBEsol and the LDA, with Bader's charges by critic2 (102 atoms): 2,526 s on 32 vCPUs (Intel Xeon).", "a film's one-shot HSE06 single point in VASP, after one in r²SCAN+rVV10 (102 atoms): 3,347 s on 32 vCPUs (Intel Xeon).", "a crystal's single points in VASP, in r²SCAN+rVV10, r²SCAN, PBEsol and the LDA, with Bader's charges by critic2, 2 runs (6 to 12 atoms): 152 to 303 s each on 8 vCPUs (AMD EPYC, Intel Xeon).", "a crystal's one-shot HSE06 single point in VASP, after one in r²SCAN+rVV10, 3 runs (6 to 12 atoms): 217 to 763 s each on 16 vCPUs (AMD EPYC, Intel Xeon).", "a crystal's single points in VASP, in r²SCAN+rVV10, r²SCAN, PBEsol and the LDA, with Bader's charges by critic2 (6 atoms): 267 s on 16 vCPUs (AMD EPYC).", "a film's single points in VASP, in r²SCAN+rVV10, r²SCAN, PBEsol and the LDA, with Bader's charges by critic2 (36 atoms): 723 s on 16 vCPUs (Intel Xeon).", "a film's one-shot HSE06 single point in VASP, after one in r²SCAN+rVV10 (36 atoms): 1,632 s on 16 vCPUs (AMD EPYC).", "a molecule's r²SCAN+rVV10 relaxation in VASP, and its single points in the other functionals (3 atoms): 457 s on 16 vCPUs (AMD EPYC)."]}